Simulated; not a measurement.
{"formula": "Pu2NBr3", "space_group": "C2/m", "property": "band gap", "method": {"name": "HSE06, without phonons or spin–orbit coupling", "program": "dft", "known_error": "We have no test on such magnets, and in our tests on four magnetic dioxides of actinides HSE06 missed the measured gap by 0.3 eV on average."}, "notes": ["The least direct gap is taken within one spin.", "HSE06 with spin–orbit coupling isn't set up here for magnets.", "Spin–orbit coupling, which is left out, splits a partly filled f shell, and may change this gap markedly.", "Coordinates of k are in the reciprocal axes of the conventional cell.", "The remaining notes are on the crystal's structure and ground state.", "A partly filled 5f shell has several states in r²SCAN, and a calculation can end in one that is up to 0.1 eV per atom above the lowest, with another gap and another ranking of the magnetic orders.", "r²SCAN puts the filled 5f levels of plutonium too high and the empty ones too low, so the real gap may be much wider than r²SCAN's, as it was by 1.5 to 2 eV in our tests of three dioxides.", "The ground state's two gaps alone don't show whether spin–orbit coupling has inverted the bands.", "r²SCAN+rVV10 can choose the wrong magnetic order, or give one to a crystal that really has none."], "caution": "Some of these results are doubtful; see the notes after them.", "structure": {"cell": {"a": 16.696, "b": 3.938, "c": 10.931, "beta": 119.58}, "sites": [["Pu", "4i", 0.0839, 0, 0.4497], ["Pu", "4i", 0.3684, 0, 0.2161], ["N", "4i", 0.0723, 0, 0.6499], ["Br", "4i", 0.1604, 0, 0.0151], ["Br", "4i", 0.2699, 0, 0.3813], ["Br", "4i", 0.4499, 0, 0.7727]], "relaxed_in": "r²SCAN+rVV10", "starting_structure": "a calculated one from the Alexandria database"}, "values": {"band_gap_eV": 1.54, "gap_type": "indirect", "valence_top_at": "zone-boundary point k = (0.5, 0.5, −0.5)", "conduction_bottom_at": "zone-boundary point k = (1, 0, 0)", "least_direct_gap_eV": 1.77, "least_direct_gap_at": "zone-boundary point k = (1, 0, 0)", "band_gap_with_spin_orbit_eV": null}, "ground_state": {"method": "r²SCAN+rVV10", "program": "dft", "energy_above_hull_meV_per_atom": 0, "band_gap_eV": 0.29, "band_gap_with_spin_orbit_eV": 0.21, "magnetic_order": "ferromagnetic", "kind_of_order_is_decided_in_this_method": false}, "notes_on_the_results": {"notes": ["Both edges belong to the majority spin.", "HSE06's state is the lower of two that were found with the d or f orbitals filled differently, by 1 meV per atom.", "The remaining notes are on the crystal's structure and ground state.", "The crystal's strongest bonds, judged by their lengths, formed layers before its relaxation, and now form a three-dimensional network.", "The ground state's moments on plutonium are the spins alone, without the orbital moments that spin–orbit coupling brings. The real moments on plutonium, and their order, may be quite different, or they may vanish.", "The magnetic order is undecided, since the lowest states are too close to rank with confidence."]}, "run_times": {"this_property": ["HSE06 single point with band energies, 2 runs (12 atoms, 24 k-points, bands at 1 k-point, spin-polarised): 8.4 to 9.8 min each on 16 vCPUs (Intel Xeon).", "PBEsol+U single point, 2 runs (12 atoms, 12 k-points, spin-polarised): 48 to 99 s each on 4 vCPUs (Intel Xeon).", "PBEsol+U search for the lowest filling of the orbitals (12 atoms, 12 k-points, spin-polarised, light settings): 12 min on 4 vCPUs (Intel Xeon).", "Together these used 5.8 vCPU-hours."]}}